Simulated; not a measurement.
{"material": "amorphous Ta₈₉Hf₁₁ oxide", "nominal_atomic_percent": {"Hf": 3.19, "O": 70.97, "Ta": 25.83}, "how_its_cells_were_made": "The learned potential PET-MAD-S 1.6 cooled 6 melts of about 100 atoms (starting temperature 3800 to 4500 K) at 84 to 99 K/ps, with its pressure corrected to DFT's, to 45% of their starting temperature, and then to 300 K in a few ps. VASP, in r²SCAN+rVV10 without spin, then relaxed each glass's atoms and volume at 0 K. Springs kept the hot anions from pairing. So fast a quench leaves more disorder than a real glass has, and the composition may really crystallise or unmix.", "cell": "Number 6 of 6. One cell's values scatter about the glass's.", "atoms_in_the_cell": {"Hf": 3, "O": 71, "Ta": 26}, "structure": {"method": "A learned potential's quench, last relaxed in r²SCAN+rVV10 by our DFT code.", "cubic_cell_side_angstrom": 11.338, "positions_angstrom": {"Hf": [[7.73, 9.84, 10.55], [0.61, 2.51, 9.62], [1.45, 0.16, 0.23]], "O": [[7.39, 5.05, 7.86], [9.95, 2.66, 9.14], [2.52, 3.16, 3.37], [1.74, 10.16, 2.13], [8.13, 0.59, 11.09], [1.61, 4.23, 9.45], [0.33, 6.42, 10.67], [3.49, 9.52, 3.67], [2.65, 1.22, 1.7], [1.01, 9.69, 10.6], [5.75, 2.15, 9.54], [0.94, 2.35, 0.34], [8.08, 7.84, 3.71], [8.0, 0.62, 2.35], [5.13, 9.7, 1.64], [0.4, 7.89, 8.39], [7.66, 10.5, 8.56], [7.75, 1.2, 4.79], [7.73, 9.2, 1.2], [4.46, 0.57, 3.73], [9.07, 3.52, 6.47], [6.48, 2.53, 6.67], [4.13, 7.57, 0.42], [5.44, 1.02, 1.48], [10.38, 7.9, 1.66], [2.85, 6.35, 9.51], [2.79, 7.12, 4.31], [0.89, 2.25, 7.56], [9.51, 9.08, 10.04], [0.49, 4.04, 5.33], [1.6, 0.86, 9.72], [6.86, 4.96, 5.05], [2.22, 10.76, 6.95], [3.81, 9.34, 9.23], [3.33, 4.68, 5.46], [6.2, 2.78, 3.71], [4.29, 3.96, 8.28], [8.59, 10.21, 5.68], [1.6, 7.3, 1.87], [6.6, 10.33, 3.79], [6.91, 5.54, 1.26], [10.51, 0.58, 5.64], [1.1, 4.63, 1.47], [3.42, 3.23, 11.14], [3.28, 8.29, 6.77], [7.04, 2.94, 0.6], [7.66, 7.92, 7.21], [10.63, 6.15, 3.69], [3.62, 2.34, 6.34], [9.58, 2.94, 0.75], [11.07, 10.83, 8.05], [6.3, 8.47, 10.35], [4.6, 0.39, 7.92], [10.71, 5.2, 8.23], [1.84, 6.06, 7.05], [5.85, 10.88, 10.68], [3.82, 4.81, 1.76], [5.55, 7.29, 2.68], [9.73, 5.45, 1.22], [5.53, 9.79, 6.51], [0.34, 8.59, 4.28], [9.7, 9.96, 3.3], [8.48, 4.75, 10.06], [1.56, 1.3, 5.12], [9.01, 3.74, 3.95], [3.37, 10.62, 0.26], [9.12, 6.09, 5.91], [5.12, 5.37, 10.72], [5.28, 6.56, 6.38], [10.74, 0.12, 0.42], [10.34, 1.26, 3.01]], "Ta": [[4.94, 2.19, 7.66], [6.35, 1.37, 11.12], [7.16, 6.2, 6.49], [1.1, 6.14, 8.77], [3.64, 10.87, 2.28], [8.28, 4.46, 0.52], [9.32, 0.18, 4.27], [0.75, 0.62, 6.72], [7.35, 9.73, 6.94], [3.38, 6.51, 5.94], [9.96, 8.07, 3.4], [9.21, 4.15, 8.33], [3.83, 9.94, 7.47], [6.25, 0.92, 3.26], [10.14, 4.83, 4.95], [2.22, 3.12, 5.18], [5.04, 6.06, 1.24], [6.7, 8.81, 2.67], [2.38, 3.2, 1.43], [3.65, 4.64, 9.86], [1.9, 8.52, 3.25], [4.66, 9.22, 10.96], [0.13, 6.23, 1.13], [9.52, 1.19, 1.28], [7.45, 3.19, 5.1], [11.15, 9.42, 9.28]]}}, "density": {"method": "The volume that VASP's r²SCAN+rVV10 gave after the learned potential's quench.", "known_error": "It was 4% from the measured density (root mean square) in 45 oxide glasses and dense films.", "g_per_cm3": 7.26}, "thermal_conductivity": {"method": "Calculated by the harmonic theory of Allen and Feldman, in r²SCAN+rVV10 without spin, by our plane-wave PAW DFT code. That relaxed the cell's atoms again at its volume, to 0.003 eV/Å, and found its force constants by perturbation theory, at 500 eV and Γ. They were interpolated to 4×4×4 wavevectors, with the long-ranged forces of the Born charges. A mode's diffusivity sums its couplings to the others by the heat flux, and we gave that sum's delta function a Gaussian's standard deviation of 1.1 meV, which is four spacings of the lower half of the modes. The modes have Bose–Einstein statistics, and the structure is frozen at every temperature. Anharmonicity, the long free paths of sound waves, any electrons' heat and a film's interfaces are left out.", "known_error": "It usually reads low, and it failed its check on films. For about 55 bulk oxide glasses at room temperature, it gave a median 0.8 of the measured value, and 0.65 to 1.1 for eight in ten. About a quarter of those were measured as diffusivities, which we multiplied by our own heat capacities. For 19 oxide and nitride films the median was 0.8 too, but that range was 0.5 to 1.6, and it predicted the changes between one laboratory's films no better than assuming none. In–Zn and In–Ga–Zn oxides read 0.45 to 0.75, and no oxide of Hf or Zr could be checked. Other temperatures are nearly unchecked, and the cold values can be much lower still, as Si₃N₄'s was at 100 K.", "cautions": ["Some of these results are doubtful; see the notes after them."], "at_300_k_w_per_m_k": 0.618, "along_x_y_and_z_at_300_k_w_per_m_k": [0.663, 0.645, 0.546], "by_temperature_w_per_m_k": {"100 K": 0.355, "150 K": 0.457, "200 K": 0.528, "250 K": 0.58, "300 K": 0.618, "400 K": 0.669, "500 K": 0.7, "600 K": 0.719}, "notes_on_the_results": {"cautions": ["In this cell, some interpolated modes away from Γ are imaginary, and are left out."]}}, "dielectric_response": {"method": "Perturbation theory in r²SCAN+rVV10 by our DFT code, on a shifted 2×2×2 mesh, with the ions' part from the harmonic modes at Γ. One soft mode can dominate that part in a cell.", "known_error": "These weren't themselves checked against measurements. In 356 oxide cells both constants were a median 2% above those of a method in VASP, whose static constant erred by about 25% against measured oxides. That one was 1.6 to 1.8 times too high for five of nine films with much La or Zr, and only 0.4 to 0.6 of the four highest measured constants, those of Nb₂O₅, SrTa₂O₆, LaLuO₃ and a bismuth borate.", "electronic_dielectric_constant": 4.07, "static_dielectric_constant": 16.3, "mean_born_charges_e": {"Hf": 5.07, "O": -2.44, "Ta": 6.08}}, "run_times": ["r²SCAN+rVV10 relaxation, perturbation theory with a field and Allen–Feldman sums in our DFT code (100 atoms): 470 s on 16 vCPUs (AMD EPYC)."]}